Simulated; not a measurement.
{"formula": "Na3Al(SO4)3", "space_group": "R-3", "property": "electric field gradients and quadrupole couplings", "method": {"name": "r²SCAN", "program": "dft", "known_error": "In our tests on 74 crystals, 83 quadrupole couplings of various elements lay typically 10% from the measured ones, and within 25% four times in five, though small ones can be far off."}, "notes": ["The gradients are for atoms at rest. Vzz is the tensor's principal value of largest size. A coupling is the size of eQVzz/h, for the isotope's tabulated quadrupole moment Q (Stone, IAEA, INDC(NDS)-0833, 2021). A site's number counts its element's sites in the structure's order.", "The remaining notes are on the crystal's structure and ground state.", "The gap in r²SCAN is typically 20 to 30% too narrow, by our tests."], "caution": "Some of these results are doubtful; see the notes after them.", "values": {"sites": {"Na": {"Vzz_1e21_V_per_m2": 0.79, "asymmetry": 0.27, "isotope": "23Na", "quadrupole_coupling_size_MHz": 1.99, "highest_NQR_line_MHz": 1.01}, "Al1": {"Vzz_1e21_V_per_m2": -0.181, "asymmetry": 0.0, "Vzz_axis": "along c", "isotope": "27Al", "quadrupole_coupling_size_MHz": 0.642, "highest_NQR_line_MHz": 0.193}, "Al2": {"Vzz_1e21_V_per_m2": -0.38, "asymmetry": 0.0, "Vzz_axis": "along c", "isotope": "27Al", "quadrupole_coupling_size_MHz": 1.34, "highest_NQR_line_MHz": 0.401}, "S": {"Vzz_1e21_V_per_m2": 3.16, "asymmetry": 0.98, "isotope": "33S", "quadrupole_coupling_size_MHz": 5.31, "highest_NQR_line_MHz": 3.05}, "O1": {"Vzz_1e21_V_per_m2": 14.9, "asymmetry": 0.12, "isotope": "17O", "quadrupole_coupling_size_MHz": 9.2, "highest_NQR_line_MHz": 2.75}, "O2": {"Vzz_1e21_V_per_m2": 13.4, "asymmetry": 0.06, "isotope": "17O", "quadrupole_coupling_size_MHz": 8.29, "highest_NQR_line_MHz": 2.48}, "O3": {"Vzz_1e21_V_per_m2": 14.4, "asymmetry": 0.17, "isotope": "17O", "quadrupole_coupling_size_MHz": 8.91, "highest_NQR_line_MHz": 2.66}, "O4": {"Vzz_1e21_V_per_m2": 13.2, "asymmetry": 0.17, "isotope": "17O", "quadrupole_coupling_size_MHz": 8.15, "highest_NQR_line_MHz": 2.43}}}, "structure": {"cell": {"a": 13.262, "c": 8.943}, "sites": [["Na", "18f", 0.0263, 0.44, 0.3234], ["Al", "3a", 0, 0, 0], ["Al", "3b", 0, 0, 0.5], ["S", "18f", 0.0231, 0.1816, 0.2418], ["O", "18f", 0.0151, 0.8886, 0.616], ["O", "18f", 0.0317, 0.746, 0.7572], ["O", "18f", 0.0321, 0.9012, 0.8854], ["O", "18f", 0.0876, 0.5697, 0.8942]], "relaxed_in": "r²SCAN", "starting_structure": "a guess, made by putting other elements into another crystal's structure, and relaxing or resizing it with learned potentials"}, "ground_state": {"method": "r²SCAN", "program": "dft", "energy_above_hull_meV_per_atom": 0, "magnetic_order": "none"}, "notes_on_the_results": {"notes": ["By Löwdin's projections, Al1's p orbital along the axis of Vzz holds 0.42 electrons, and the two across it 0.42 each on average; Al2's p orbital along the axis of Vzz holds 0.42 electrons, and the two across it 0.42 each on average. These counts move charge from anions to cations, so they compare only between sites with like neighbours, and to about 0.03 electron. In our tests an imbalance of under 0.2 electron followed the gradient poorly.", "Where the asymmetry is near 1, Vzz's sign and axis say little."]}, "run_times": {"this_property": ["r²SCAN single point with electric field gradients (38 atoms, 5×5×5 k-mesh): 18 s on 16 vCPUs (Intel Xeon).", "r²SCAN single point (38 atoms, 5×5×5 k-mesh): 8 s on 16 vCPUs (AMD EPYC).", "Together these used 6.9 vCPU-minutes."]}}